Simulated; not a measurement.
{"formula": "Co2TiSi", "space_group": "Fm-3m", "property": "Raman spectrum", "method": {"name": "harmonic modes at Γ, from force constants by displacements in r²SCAN", "program": "The DFT code, with our own scripts for the modes and their symmetries", "known_error": "In our tests on 8 metals, half of 23 measured Raman lines were met within 2.1%, but three were 13 to 15% off."}, "notes": ["The lines' areas aren't calculated.", "Scattering by magnons is left out.", "The k-points can move a metal's low modes far: in our tests a denser mesh raised one by half in one metal, and made a large imaginary one real in another.", "The remaining notes are on the crystal's structure and ground state.", "r²SCAN can give a metal moments that are too large, or that the real one lacks, and can choose the wrong order."], "caution": "Some of these results are doubtful; see the notes after them.", "structure": {"cell": {"a": 5.714}, "sites": [["Co", "8c", 0.25, 0.25, 0.25], ["Ti", "4a", 0, 0, 0], ["Si", "4b", 0.5, 0.5, 0.5]], "relaxed_in": "r²SCAN", "starting_structure": "a calculated one from the Materials Project"}, "values": {"lines_allowed_by_symmetry": 1, "strongest_line_cm-1": 242, "strongest_line_percent_of_area": null, "strongest_line_efficiency_1e-9_per_cm_per_sr": null, "total_efficiency_1e-9_per_cm_per_sr": null, "lines": [{"frequency_cm-1": 242, "symmetry": "T2g", "kinetic_energy_and_motion": "Co 100%"}], "optical_modes_by_where_symmetry_allows_them": {"Raman": "T2g", "infrared": "2T1u"}}, "ground_state": {"method": "r²SCAN", "program": "dft", "energy_above_hull_meV_per_atom": 0, "magnetic_order": "ferromagnetic"}, "notes_on_the_results": {"notes": ["In r²SCAN the crystal has no gap, so any laser would be in resonance.", "A separate calculation of its harmonic spectrum, by frozen waves, found no imaginary mode at its own wavevectors."]}, "run_times": {"this_property": ["r²SCAN finite-difference Γ-point phonons with their ground state (4 atoms, 16×16×16 k-mesh, spin-polarised): 65 s on 16 vCPUs (AMD EPYC)."]}}